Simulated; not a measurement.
{"formula": "EuAuSb", "space_group": "P6_3/mmc", "property": "sound speeds, the Debye temperature, and rough estimates of the thermal conductivity", "method": {"name": "Christoffel's equation for sound, starting from the crystal as relaxed in PBE", "program": "dft", "run_in": "PBE", "by_quantity": ["Debye temperature, longitudinal speed of sound, transverse speed of sound: PBE, from the elastic constants"], "in_general": "The elastic constants, from strained cells in the ground state's own method, give the speeds and the Debye temperature. Cahill's model gives the conductivity of a glass, and Slack's formula a rough one for the crystal, with no scattering calculated and the anharmonicity guessed from Poisson's ratio. In our test on 51 measured crystals, with r²SCAN's elastic constants, Slack's was typically off by a factor of 2.6, either way. The ground state's own program gives the stresses. Our own scripts fit the elastic constants to them, and apply the published formulas."}, "values": {"longitudinal_sound_speed_of_a_polycrystal_in_km/s": 2.96, "shear_sound_speed_of_a_polycrystal_in_km/s": 1.62, "Debye_mean_of_the_sound_speeds_in_km/s": 1.79, "highest_sound_speed_in_any_direction_in_km/s": 3.47, "lowest_sound_speed_in_any_direction_in_km/s": 1.55, "acoustic_impedance_of_a_polycrystal_in_MRayl": 28.5, "Debye_temperature_from_the_elastic_constants_in_K": 177, "least_lattice_thermal_conductivity_at_300_K_by_Cahill's_model_in_W/(m_K)": 0.37, "lattice_thermal_conductivity_at_300_K_by_Slack's_formula_in_W/(m_K)": null}, "structure": {"cell": {"a": 4.741, "c": 8.361}, "sites": [["Eu", "2a", 0, 0, 0], ["Au", "2c", "1/3", "2/3", 0.25], ["Sb", "2d", "1/3", "2/3", 0.75]], "relaxed_in": "PBE", "starting_structure": "a measured one from the Crystallography Open Database"}, "notes_on_the_results": {"notes": ["Sound, from the elastic constants by the DFT code's PBE: in a polycrystal 2.96 km/s lengthwise and 1.62 in shear, from a bulk modulus of 50.6 GPa, a shear modulus of 25.3 GPa and a density of 9.61 g/cm³. Its acoustic impedance is 28.5 MRayl.", "The three waves' speeds in km/s are 3.47, 1.69 and 1.55 along a; 2.32, 1.55 and 1.55 along c. Over all directions they range from 1.55 to 3.47.", "Debye temperature: 177 K, from a mean speed of 1.79 km/s, which is over the single crystal's directions and weights the slowest waves most.", "Cahill's model gives 0.37 W/(m K) at 300 K for the conductivity that its lattice would have as a glass, which is roughly the least that it could have.", "In PBE it is a metal, whose electrons carry and scatter heat, so Slack's estimate is left out."]}, "run_times": {"this_calculation": ["PBE relaxation in a fixed cell for the elastic constants, 5 runs (6 atoms, 1,568 k-points, spin-polarised): from 11 s (1 step) to 9.9 min (8 steps) on 16 vCPUs, summing to 16 min."]}}